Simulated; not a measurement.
{"material": "amorphous Hf₅₀Y₃₉Si₁₁ oxynitride with 13% N", "nominal_atomic_percent": {"Hf": 18.55, "N": 8.18, "O": 54.72, "Si": 4.08, "Y": 14.47}, "how_its_cells_were_made": "The learned potential PET-MAD-S 1.6 cooled 6 melts of about 97 atoms (starting temperature 4300 to 4500 K) at 94 to 99 K/ps, with its pressure corrected to DFT's, to 45% of their starting temperature, and then to 300 K in a few ps. VASP, in r²SCAN+rVV10 without spin, then relaxed each glass's atoms and volume at 0 K. Springs kept the hot anions from pairing. So fast a quench leaves more disorder than a real glass has, and the composition may really crystallise or unmix.", "cell": "Number 2 of 6. One cell's values scatter about the glass's.", "atoms_in_the_cell": {"Hf": 18, "N": 8, "O": 53, "Si": 4, "Y": 14}, "structure": {"method": "A learned potential's quench, last relaxed in r²SCAN+rVV10 by our DFT code.", "cubic_cell_side_angstrom": 10.939, "positions_angstrom": {"Hf": [[5.73, 0.3, 4.69], [10.5, 6.8, 1.69], [7.57, 5.65, 2.6], [3.02, 3.34, 10.09], [5.76, 9.05, 6.86], [0.38, 0.87, 9.48], [9.95, 5.22, 4.48], [3.45, 6.09, 7.47], [1.05, 9.99, 1.15], [0.88, 2.64, 6.59], [5.27, 0.71, 8.77], [7.05, 3.22, 10.64], [1.97, 4.75, 4.29], [4.48, 6.82, 4.37], [10.4, 10.92, 4.25], [4.59, 0.54, 0.97], [2.6, 10.69, 6.8], [6.06, 3.91, 7.85]], "N": [[0.44, 4.61, 5.97], [3.36, 8.14, 3.48], [0.6, 6.12, 3.43], [2.61, 3.03, 5.55], [4.14, 10.03, 7.94], [5.64, 10.45, 10.4], [9.55, 0.12, 9.1], [3.18, 9.97, 1.22]], "O": [[7.41, 1.43, 4.34], [3.82, 5.07, 3.55], [4.89, 2.32, 4.55], [6.38, 0.15, 6.89], [5.2, 3.72, 9.72], [3.58, 4.55, 0.58], [8.48, 7.22, 1.75], [6.37, 9.29, 4.95], [4.7, 2.31, 7.29], [7.78, 4.47, 9.18], [10.48, 8.7, 0.66], [6.85, 7.59, 10.43], [3.53, 1.98, 1.96], [7.47, 8.25, 7.29], [9.5, 4.86, 2.41], [3.44, 7.15, 9.21], [0.97, 2.98, 10.36], [6.94, 1.98, 8.92], [2.65, 6.32, 5.53], [9.87, 5.54, 8.01], [1.45, 9.27, 6.35], [1.2, 10.55, 3.14], [6.91, 3.9, 3.62], [0.33, 0.8, 0.59], [10.21, 8.93, 3.88], [8.03, 10.04, 1.38], [8.27, 6.28, 4.49], [1.34, 6.56, 7.82], [7.29, 3.16, 6.35], [8.91, 2.84, 0.33], [3.78, 1.44, 10.1], [6.02, 6.9, 3.04], [5.71, 10.86, 2.7], [1.76, 1.25, 7.92], [1.72, 7.83, 1.28], [10.36, 2.49, 8.05], [4.71, 7.46, 6.31], [4.4, 7.7, 0.88], [6.5, 4.81, 1.0], [1.43, 9.88, 9.88], [9.13, 10.59, 5.76], [9.61, 7.95, 9.13], [1.26, 3.2, 3.18], [9.78, 1.23, 2.85], [5.64, 5.86, 8.28], [6.13, 2.08, 1.09], [2.89, 4.38, 8.42], [0.73, 1.09, 5.37], [10.83, 5.84, 10.93], [3.75, 0.03, 5.17], [9.26, 3.3, 4.73], [10.4, 7.01, 5.9], [4.79, 4.56, 6.24]], "Si": [[4.23, 3.04, 5.88], [0.1, 5.95, 6.97], [3.21, 8.33, 1.84], [7.67, 3.01, 4.77]], "Y": [[8.51, 1.06, 7.42], [7.77, 1.0, 2.11], [4.87, 3.66, 2.3], [10.78, 2.79, 1.63], [1.29, 8.06, 4.57], [2.5, 1.4, 3.78], [3.67, 9.17, 9.96], [7.92, 6.69, 8.73], [10.07, 4.1, 9.59], [0.65, 7.64, 9.69], [5.03, 6.0, 10.47], [8.64, 8.39, 5.35], [6.49, 8.55, 1.51], [8.7, 9.47, 10.32]]}}, "density": {"method": "The volume that VASP's r²SCAN+rVV10 gave after the learned potential's quench.", "known_error": "It was 4% from the measured density (root mean square) in 45 oxide glasses and dense films.", "g_per_cm3": 7.02}, "thermal_conductivity": {"method": "Calculated by the harmonic theory of Allen and Feldman, in r²SCAN+rVV10 without spin, by our plane-wave PAW DFT code. That relaxed the cell's atoms again at its volume, to 0.003 eV/Å, and found its force constants by perturbation theory, at 500 eV and Γ. They were interpolated to 4×4×4 wavevectors, with the long-ranged forces of the Born charges. A mode's diffusivity sums its couplings to the others by the heat flux, and we gave that sum's delta function a Gaussian's standard deviation of 1.1 meV, which is four spacings of the lower half of the modes. The modes have Bose–Einstein statistics, and the structure is frozen at every temperature. Anharmonicity, the long free paths of sound waves, any electrons' heat and a film's interfaces are left out.", "known_error": "It usually reads low, and it failed its check on films. For about 55 bulk oxide glasses at room temperature, it gave a median 0.8 of the measured value, and 0.65 to 1.1 for eight in ten. About a quarter of those were measured as diffusivities, which we multiplied by our own heat capacities. For 19 oxide and nitride films the median was 0.8 too, but that range was 0.5 to 1.6, and it predicted the changes between one laboratory's films no better than assuming none. In–Zn and In–Ga–Zn oxides read 0.45 to 0.75, and no oxide of Hf or Zr could be checked. Other temperatures are nearly unchecked, and the cold values can be much lower still, as Si₃N₄'s was at 100 K.", "at_300_k_w_per_m_k": 0.743, "along_x_y_and_z_at_300_k_w_per_m_k": [0.736, 0.735, 0.757], "by_temperature_w_per_m_k": {"100 K": 0.381, "150 K": 0.519, "200 K": 0.62, "250 K": 0.692, "300 K": 0.743, "400 K": 0.806, "500 K": 0.842, "600 K": 0.863}}, "dielectric_response": {"method": "Perturbation theory in r²SCAN+rVV10 by our DFT code, on a shifted 2×2×2 mesh, with the ions' part from the harmonic modes at Γ. One soft mode can dominate that part in a cell.", "known_error": "These weren't themselves checked against measurements. In 356 oxide cells both constants were a median 2% above those of a method in VASP, whose static constant erred by about 25% against measured oxides. That one was 1.6 to 1.8 times too high for five of nine films with much La or Zr, and only 0.4 to 0.6 of the four highest measured constants, those of Nb₂O₅, SrTa₂O₆, LaLuO₃ and a bismuth borate.", "electronic_dielectric_constant": 4.18, "static_dielectric_constant": 16.8, "mean_born_charges_e": {"Hf": 4.63, "N": -2.88, "O": -2.41, "Si": 3.46, "Y": 3.84}}, "run_times": ["r²SCAN+rVV10 relaxation, perturbation theory with a field and Allen–Feldman sums in our DFT code (97 atoms): 670 s on 16 vCPUs (AMD EPYC)."]}